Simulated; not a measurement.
{"series": "The hops that limit the travel of guests between the sites in β-Si3N4, at the charge +3", "what_changes": "the guest", "about": "These values are gathered from the members' own records, and the series may have further members that aren't given here. A pair of members is compared in the methods that have both. The methods disagree on it if two put it in opposite orders, each by more than any stated margin, and it's otherwise too close to tell if one is within that margin. Signs are counted likewise. A percentage is null where the mean size is within the margin. Agreement between methods doesn't show that they're right.", "quantities": [{"quantity": "the migration volume, in Å³", "methods_and_checks": ["Plane-wave PAW DFT, from supercells' stresses, with each method on its own lattice. This kind missed its check against measurements. The main methods missed five measured migration volumes, all small, by 93% of their mean size on average. Only one was in a host with a gap, germanium, where r²SCAN has the right sign but over twice the size. No saddle's anisotropy was checked. A migration volume can depend on the supercell's size, mostly in oxides and Ge. In r²SCAN a larger supercell changed 13 of 77 migration volumes by over 10% and 0.5 Å³, with a median of 19% among those. Ten of them were among the 32 in oxides, and two among the five in Ge."], "members": [{"member": "an interstitial Al", "r²SCAN": 0.8, "HSE06": 0.8, "PBEsol": 0.7}, {"member": "an interstitial La", "r²SCAN": -0.3, "HSE06": -0.2, "PBEsol": -0.3}], "agreement": {"margin": 0.7, "all methods": {"on_each_member's_sign": {"agree": 0, "disagree": 0, "too_close_to_tell": 2}, "on_each_pair's_order": {"agree": 1, "disagree": 0}}, "HSE06 against r²SCAN": {"on_each_member's_sign": {"agree": 1, "disagree": 0, "too_close_to_tell": 1}, "on_each_pair's_order": {"agree": 1, "disagree": 0}, "mean_difference": 0.05, "mean_absolute_difference_as_percent_of_the_mean_size": null, "mean_absolute_difference_in_changes_between_members_as_percent_of_their_mean_size": 9.1}, "PBEsol against r²SCAN": {"on_each_member's_sign": {"agree": 0, "disagree": 0, "too_close_to_tell": 2}, "on_each_pair's_order": {"agree": 1, "disagree": 0}, "mean_difference": -0.05, "mean_absolute_difference_as_percent_of_the_mean_size": null, "mean_absolute_difference_in_changes_between_members_as_percent_of_their_mean_size": 9.1}}}]}